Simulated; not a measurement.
{"formula": "ScNiP", "space_group": "Pnma", "property": "electron–phonon coupling and superconductivity", "method": {"name": "An attempt at harmonic phonons and their coupling to the electrons by linear response in r²SCAN, without spin–orbit coupling, and then at the isotropic Eliashberg equations, with an assumed μ* of 0.13, the conventional value (arXiv:cond-mat/9604124), which we take at the phonons' root mean square energy", "program": "dft"}, "notes": ["The DFT code relaxed the crystal again in r²SCAN, where its volume is the same. Linear response gave its harmonic phonons and their coupling to the electrons, on a mesh that stands for a supercell 11 Å wide. The electrons' smearing of 0.4 eV, with which the phonons were calculated, can hide a weak charge-density wave. For the sums over the Fermi surface, the phonons and their coupling were interpolated onto a much denser mesh."], "caution": "Some of these results are doubtful; see the notes after them.", "values": {"electron_phonon_coupling_lambda": null, "superconducting_temperature_K": null}, "structure": {"cell": {"a": 6.327, "b": 3.73, "c": 7.034}, "sites": [["Sc", "4c", 0.0198, 0.25, 0.1858], ["Ni", "4c", 0.1401, 0.25, 0.5608], ["P", "4c", 0.2668, 0.25, 0.8826]], "relaxed_in": "r²SCAN", "starting_structure": "a calculated one from the Materials Project"}, "ground_state": {"method": "r²SCAN", "program": "dft", "energy_above_hull_meV_per_atom": 0, "magnetic_order": "none"}, "notes_on_the_results": {"notes": ["No value is given. It is a semimetal or a poor metal, with a plasma energy of 0.7 eV in r²SCAN, whose few carriers depend too much on the functional and the mesh.", "The run's numbers follow all the same. They may be far off.", "Coupling: λ = 0.02, with 0.03 states per eV per atom at r²SCAN's Fermi level. The density of states is averaged over much less than 0.1 eV, and a mean over that range differs from it. The phonons that couple have a logarithmic mean of 28.6 meV and a root mean square of 32.7 meV, so λ⟨ω²⟩ = 23 meV². That product goes inversely as the mass of the atoms that move, so it weighs light atoms most, and compares the strength of scattering only between crystals of like masses. The highest phonon is 49.5 meV.", "Phonons under 29.6 meV give half of λ. By wavevector, the 5% of the zone that couples most strongly gives half. The three lowest of the 36 branches give 4%. By the atoms that move, Sc gives 0.01, Ni gives 0.01 and P gives 0.01.", "Transition: the isotropic Eliashberg equations give none down to 0.1 K with an assumed repulsion of μ* = 0.13, or even 0.10.", "The coupling makes the electrons 1 + λ = 1.02 times as heavy, and with that their heat capacity over the temperature is γ = 0.20 mJ/(mol K²) per formula unit. The bands alone give a plasma energy of E = 0.7 eV and a Fermi speed of v = 0.31 × 10⁶ m/s, in the mean over directions. With no isotropic transition, no gap, penetration depth or coherence length is given.", "With an eighth of the points on the mesh for the Fermi surface, λ comes out 2% lower. The density of states on the mesh for the Fermi surface is 7% below the converged one, so λ is probably about as much too low. The figure that is given for the states at the Fermi level is the converged one, and not the mesh's. The phonons' own mesh wasn't refined. At q = (0, 0, 0.5), q = (0, 0.5, 0), q = (0, 0.5, 0.5), q = (0.5, 0, 0.5), q = (0.5, 0.5, 0) and q = (0.5, 0.5, 0.5) in the reciprocal axes of the cell that is given, where a distortion would double the primitive cell, the phonons are merely interpolated, so an instability there could be missed.", "The remaining notes are on the crystal's structure and ground state.", "The ground state's bands, in r²SCAN, touch or overlap only slightly, and that functional can close a real gap."], "on_the_method": {"known_error": "In our tests on 39 superconductors it gave 0.3 to 5.5 times the measured transition temperature, and typically 1.3 times, on 20 its λ was typically 1.5 times the value inferred from experiment, and a few metals that hardly superconduct, or don't, got transitions of up to 12 K. Those runs had passed the checks that this one failed."}}, "run_times": {"this_property": ["r²SCAN single point, 2 runs (12 atoms): 8 s (54 k-points) and 13 s (540 k-points) on 4 vCPUs.", "r²SCAN relaxation (12 atoms, 224 k-points, 2 steps): 11 s on 4 vCPUs (Intel Xeon 6975P-C).", "r²SCAN DFPT electron–phonon coupling with its ground state, Boltzmann resistivity and Eliashberg equations (12 atoms, 324 k-points, 12-point q-mesh, 6,144-point fine k- and q-mesh): 99 min on 60 vCPUs (AMD EPYC).", "Together these used 99 vCPU-hours."]}}